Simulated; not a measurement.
{"formula": "ZnMnGa4S8", "space_group": "P-4", "property": "Bader charges", "method": {"name": "r²SCAN, with Bader's analysis of the density", "program": "our DFT code", "known_error": "In our tests on over 100 crystals, our DFT code's and VASP's mean charges of an element differed by 0.01 e in the median, and by about 0.3 e at most, in perchlorates, where our DFT code's match a calculation with all the electrons."}, "notes": ["Sites are numbered by element in the order of the structure's list, and are given only where an element's atoms differ by 0.05 e or more.", "A Bader charge is not an oxidation state: in a salt it's usually smaller, and in an alloy it also counts how the atoms share the space.", "Our own script averages the atoms' charges, and gives any maximum of the density on a bond between two like atoms of a non-metal or metalloid to those atoms.", "The remaining notes are on the crystal's structure and ground state.", "r²SCAN can choose the wrong magnetic order, or give one to a crystal that really has none."], "caution": "The crystal's structure or ground state is in some doubt; see the notes after the results.", "values": {"mean_charges_e": {"Zn": 0.97, "Mn": 1.23, "Ga": 1.32, "S": -0.94}, "charges_of_unlike_sites_e": {"S1": -0.97, "S2": -0.9}, "mean_basin_volumes_Å3": {"Zn": 13.4, "Mn": 13.9, "Ga": 12.5, "S": 27.8}}, "structure": {"cell": {"a": 5.377, "c": 10.355}, "sites": [["Zn", "1a", 0, 0, 0], ["Mn", "1d", 0.5, 0.5, 0.5], ["Ga", "1b", 0, 0, 0.5], ["Ga", "1c", 0.5, 0.5, 0], ["Ga", "2g", 0, 0.5, 0.2478], ["S", "4h", 0.2385, 0.2426, 0.6324], ["S", "4h", 0.2523, 0.7421, 0.8712]], "relaxed_in": "r²SCAN", "starting_structure": "a calculated one, made by putting other elements into a structure from the Materials Project or the Crystallography Open Database and relaxing it with the learned potential PET-OMat"}, "ground_state": {"method": "r²SCAN", "program": "our DFT code", "energy_above_hull_meV_per_atom": 1, "magnetic_order": "antiferromagnetic"}, "notes_on_the_results": {"notes": ["The remaining notes are on the crystal's structure and ground state.", "Without a U, the gap in r²SCAN of a compound with moments on an open d shell can be several times too narrow."]}, "run_times": {"this_property": ["Our DFT code, r²SCAN single point with Bader charges (28 atoms, 64 k-points, spin-polarised): 43 s on 16 vCPUs (AMD EPYC)."]}}